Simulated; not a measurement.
{"formula": "Tl2Cu2ThSe4", "space_group": "C2/m", "property": "electric field gradients and quadrupole couplings", "method": {"name": "r²SCAN+rVV10", "program": "dft", "known_error": "In our tests on 74 crystals, 83 quadrupole couplings of various elements lay typically 10% from the measured ones, and within 25% four times in five, though small ones can be far off."}, "notes": ["The gradients are for atoms at rest. Vzz is the tensor's principal value of largest size. A coupling is the size of eQVzz/h, for the isotope's tabulated quadrupole moment Q (Stone, IAEA, INDC(NDS)-0833, 2021). A site's number counts its element's sites in the structure's order.", "Spin–orbit coupling is left out, which can move the gradients at and beside Tl and Th. In our tests it moved some heavy elements' by next to nothing, and Bi's in Bi₂Se₃ by over half.", "We haven't compared a gradient at Tl and Th with measurement, so the known error doesn't cover it.", "The remaining notes are on the crystal's structure and ground state.", "r²SCAN+rVV10 puts Cu's and Ag's filled d levels too high, so such a compound's gap is typically 0.6 to 1.1 eV too narrow, and can close.", "With spin–orbit coupling a gap in r²SCAN+rVV10 is usually too narrow, so it needn't be nearer the real one than the gap without."], "structure": {"cell": {"a": 14.889, "b": 4.119, "c": 7.893, "beta": 109.59}, "sites": [["Tl", "4i", 0.1401, 0, 0.5693], ["Cu", "4i", 0.3153, 0, 0.0065], ["Th", "2a", 0, 0, 0], ["Se", "4i", 0.2044, 0, 0.1836], ["Se", "4i", 0.4744, 0, 0.2398]], "relaxed_in": "r²SCAN+rVV10", "starting_structure": "a calculated one from the Alexandria database"}, "values": {"sites": {"Tl": {"Vzz_1e21_V_per_m2": -3.49, "asymmetry": 0.49}, "Cu": {"Vzz_1e21_V_per_m2": 1.15, "asymmetry": 0.3, "Vzz_axis": "at 19° to its shortest bond (to Se)", "isotope": "63Cu", "quadrupole_coupling_size_MHz": 6.13, "highest_NQR_line_MHz": 3.11}, "Th": {"Vzz_1e21_V_per_m2": 9.09, "asymmetry": 0.08, "isotope": "229Th", "quadrupole_coupling_size_MHz": 683, "highest_NQR_line_MHz": 205}, "Se1": {"Vzz_1e21_V_per_m2": -10.6, "asymmetry": 0.08}, "Se2": {"Vzz_1e21_V_per_m2": 9.13, "asymmetry": 0.11}}}, "ground_state": {"method": "r²SCAN+rVV10", "program": "dft", "energy_above_hull_meV_per_atom": 4, "magnetic_order": "none"}, "notes_on_the_results": {"notes": ["By Löwdin's projections, Cu's d orbitals hold 9.80 electrons, and dxy + dx²−y² − (dxz + dyz)/2 − dz² is +0.02, with z along the axis of Vzz. These counts move charge from anions to cations, so they compare only between sites with like neighbours, and to about 0.03 electron. A positive imbalance makes Vzz more positive, but uneven p orbitals, which aren't counted, often outweigh it."]}, "run_times": {"this_property": ["r²SCAN+rVV10 single point with electric field gradients (9 atoms, 200 k-points): 9 s on 16 vCPUs (AMD EPYC).", "r²SCAN+rVV10 single point (9 atoms, 200 k-points): 17 s on 16 vCPUs (Intel Xeon).", "Together these used 6.9 vCPU-minutes."]}}